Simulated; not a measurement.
{"formula": "La2Au3GaGe4", "space_group": "P-4m2", "property": "a calculation that gave no result", "of": {"calculation": "a search for hops corrected by DFT", "settings": {"ion": "Ge", "by": "interstitial", "directions": 1}}, "method": {"name": "a search for hops corrected by DFT, for the crystal as relaxed in r²SCAN", "program": "UPET 0.3.1, and the DFT code"}, "structure": {"cell": {"a": 4.538, "c": 10.223}, "sites": [["La", "2g", 0, 0.5, 0.2526], ["Au", "1a", 0, 0, 0], ["Au", "2g", 0, 0.5, 0.6256], ["Ga", "1b", 0.5, 0.5, 0], ["Ge", "1c", 0.5, 0.5, 0.5], ["Ge", "1d", 0, 0, 0.5], ["Ge", "2g", 0, 0.5, 0.8703]], "relaxed_in": "r²SCAN", "starting_structure": "a calculated one from the Alexandria database"}, "ground_state": {"method": "r²SCAN", "program": "dft", "energy_above_hull_meV_per_atom": 50, "magnetic_order": "none"}, "notes_on_the_results": {"notes": ["No barrier is given for interstitial Ge, since DFT didn't settle the saddle in 10 steps from the learned potential's structure. The search ran in the learned potential PET-MAD, in a supercell of 80 atoms that repeats every 12.8 Å, with the crystal's lattice held. The interstitial is neutral, since the crystal is a metal. In PET-MAD the perfect supercell is slightly unstable: relaxed from small random shifts, its atoms end up to 0.14 Å from their sites, and its energy falls by 0.4 meV per atom, or 0.03 eV in all. The hops are those of the distorted supercell, with one of each kind standing for the rest. As the potential relaxes it in this supercell, without DFT, the interstitial can rest in several forms. Form A is a pair of Ge atoms 2.19 Å apart that share one Ge3 site. Form B, which is 0.14 eV higher, is at (0.50, 0.50, 0.24), with 1 Ga at 2.52 Å, 2 Au at 2.64 Å, 3 Ge at 2.63 to 2.99 Å and 2 La at 2.86 Å. Form C, which is 0.44 eV higher, is at (0.21, 0.42, 0.01), with 1 Ga at 2.32 Å, 1 Ge at 2.36 Å and 2 Au at 2.54 to 2.90 Å. Form D, which is 0.46 eV higher, is at (0.00, 0.00, 0.24), with 3 Au at 2.61 to 2.65 Å, 3 Ge at 2.61 to 2.87 Å and 2 La at 2.85 Å. In r²SCAN, form A is the lowest, and form C is 0.53 eV higher. Energies are counted from the interstitial's lowest form, and the potential's values, in the same supercell, are in brackets. Those values, all of the potential's other figures below and the lengths of the hops come from structures that the potential relaxed and DFT didn't. The interstitial's hops calculated in r²SCAN are one from form B to form C, in which 2 atoms move together, by 2.64 and 2.52 Å, with its saddle at 0.62 eV (0.55); one from form A to form C, in which 2 atoms move together, by 2.82 and 1.05 Å, at 0.62 eV (0.54); one from form B to form C, of 2.83 Å, at 0.76 eV (0.54); one from form A to form C, in which 2 atoms move together, by 1.59 and 1.05 Å, at 0.93 eV (0.47). DFT's steps broke off before they had settled the saddle at 0.93 eV, so that energy is only the last step's, and is no result. The potential's own energies, on structures that it relaxed and DFT didn't, give 0.53 eV in this supercell. Taken as they stand, DFT's give a path along a, or along a like direction in a separate row at 0.62 eV. That figure comes from a run that broke down, so it is no result. As the potential relaxes it, form C has equivalent places 0.7 Å apart, which the search counts as one. No saddle was sought for the step between them, so if the path needs that step, the barrier may be higher. In the supercell the potential has 0.54 eV for the saddle that limits its own easiest path, and on the same structures, with no atom moved, a second potential, PET-OMat, has 0.67 eV."]}, "run_times": {"this_calculation": ["The learned potential PET-MAD, relaxations and nudged elastic bands for an interstitial's hops, then single points of the smaller cell in PET-OMat (81 atoms, at least 27 paths, minima and saddles relaxed again with 321 atoms): 3.1 h on 16 vCPUs (AMD EPYC).", "The learned potential PET-MAD, finite-difference Hessian to precondition DFT's steps, 6 runs (81 atoms): 53 to 93 s each on 4 vCPUs, summing to 7.4 min.", "r²SCAN single point, 26 runs (81 atoms, 32 k-points): 2.7 to 4.8 min each on 16 vCPUs, summing to 84 min.", "Together these used 73 vCPU-hours."]}}